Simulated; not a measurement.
{"formula": "NiPtF2", "space_group": "R-3m", "property": "relaxed structure and formation energy", "method": {"name": "r²SCAN+rVV10", "program": "dft", "known_error": "On layered crystals in our tests, it missed measured formation enthalpies by 0.08 eV per atom and volumes by 1.9% on average; but in 131 F-rich crystals, r²SCAN+rVV10, mostly without a U, made every volume smaller than the measured one, by 6% on average. Its competing phases and elements may have used any of our builds. Put on one zero, their energies agreed within 0.13 meV per atom in nine of ten, but about one magnetic run in fifty ended in another state."}, "notes": ["A learned potential took the relaxation's first steps, and DFT finished it. No distortion of lower symmetry was looked for, except any that an order of spins or orbitals brings, so the crystal may be unstable against one.", "The values with spin–orbit coupling rest on a further run, with no atom moved and the spins started along c. All the others leave it out.", "The hull is built from a list of measured and predicted phases of these elements, in the same method. Most of those were relaxed by a learned potential and then loosely by DFT, which in a few left the potential's cell as it was.", "In our tests the cohesive energies of 22 transition metals missed by 0.4 eV per atom on average, and a compound carries its elements' errors in proportion.", "The states at the Fermi level are averaged over about 0.1 eV.", "The formation energy is relative to ferromagnetic fcc Ni, fcc Pt and F₂ molecules.", "Our list of phases has no other structure of this formula, so none was compared.", "Without a U, r²SCAN+rVV10 can turn an insulating oxide or halide with moments into a metal.", "The magnetic orders were compared without spin–orbit coupling, which is strong on Pt, and can change which is lowest.", "r²SCAN+rVV10 can give a metal moments that are too large, or that the real one lacks, and can choose the wrong order."], "caution": "Some of these results are doubtful; see the notes after them.", "values": {"formation_energy_eV_per_atom": -1.179, "energy_above_hull_meV_per_atom": 527, "cohesive_energy_eV_per_atom": 4.38, "band_gap_eV": 0.0, "states_at_fermi_level_per_eV_per_atom": 0.33, "unenhanced_sommerfeld_coefficient_mJ_per_K2_per_mol_of_atoms": 0.77, "density_g_per_cm3": 8.55, "volume_Å3_per_atom": 14.17, "magnetic_order": "ferromagnetic", "kind_of_order_is_decided_in_this_method": false, "net_moment_μB_per_formula_unit": 2.5, "formation_energy_with_spin_orbit_eV_per_atom": -1.184, "band_gap_with_spin_orbit_eV": 0.0, "states_at_fermi_level_with_spin_orbit_per_eV_per_atom": 0.29, "dimensions_of_bonding": 2, "is_polar": false, "nearest_neighbours_Å": {"Ni–F": 1.96, "Pt–Pt": 2.75}, "neighbours": {"Ni": "6 F at 1.96 Å [NiF₆ octahedron]", "Pt": "6 Pt at 2.75 Å", "F": "3 Ni at 1.96 Å"}, "shortest_distances_of_other_pairs_Å": {"Ni–Ni": 2.75}, "lowest_mixture_of_other_formulas": [{"formula": "NiF2", "space_group": "P4_2/mnm", "share_of_atoms": 0.75, "formation_energy_eV_per_atom": -2.276, "structure_is_from": "the Materials Project"}, {"formula": "Pt", "share_of_atoms": 0.25}], "energy_above_that_mixture_meV_per_atom": 527}, "structure": {"cell": {"a": 2.75, "c": 25.954}, "sites": [["Ni", "3a", 0, 0, 0], ["Pt", "3b", 0, 0, 0.5], ["F", "6c", 0, 0, 0.3776]], "relaxed_in": "r²SCAN+rVV10", "before_relaxation": {"source": "a calculated one from the Alexandria database", "space_group": "R-3m", "cell": {"a": 2.804, "c": 27.664}, "sites": [["Ni", "3a", 0, 0, 0], ["Pt", "3b", 0, 0, 0.5], ["F", "6c", 0, 0, 0.3745]]}}, "notes_on_the_results": {"notes": ["Through its 6 F, Ni shares edges with 6 Ni. That count leaves out Pt.", "The strongest bonds, judged by their lengths, form layers, and the shortest contact between those is Pt–F at 3.18 Å.", "The magnetic order is undecided, since the lowest states are too close to rank with confidence."]}, "run_times": {"relaxation_and_ground_state": ["The learned potential PET-OMat, first guess at the structure, which DFT may not use (4 atoms): 18 s on 4 vCPUs (AMD EPYC).", "r²SCAN+rVV10 single point, 10 runs: from 8 s (4 atoms, 432 k-points, light settings) to 23 s (4 atoms, 1,600 k-points, spin-polarised, light settings) on 4 vCPUs (Intel Xeon), summing to 2.3 min.", "r²SCAN+rVV10 single point, 4 runs (16 atoms, spin-polarised, light settings): from 9 s (108 k-points) to 52 s (400 k-points) on 16 vCPUs, summing to 81 s.", "r²SCAN+rVV10 relaxation, 7 runs (spin-polarised): from 9 s (4 atoms, 784 k-points, 5 steps) to 1.8 min (16 atoms, 1,350 k-points, 4 steps) on 16 vCPUs (AMD EPYC), summing to 3.8 min.", "r²SCAN+rVV10 single point with band energies (4 atoms, 5,400 k-points, bands at 338 k-points, spin-polarised): 43 s on 16 vCPUs (Intel Xeon).", "r²SCAN+rVV10 single point with density of states (4 atoms, 2,646 k-points, spin-polarised): 15 s on 16 vCPUs (AMD EPYC).", "r²SCAN+rVV10+SOC single point with density of states (4 atoms, 2,646 k-points): 24 s on 16 vCPUs (AMD EPYC).", "Together these used 1.9 vCPU-hours."]}}